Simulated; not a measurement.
{"formula": "Co2Rh3", "space_group": "Immm", "property": "magnetocrystalline anisotropy and orbital moments", "method": {"name": "r²SCAN with spin–orbit coupling, in the projected form, by second variation, summed by tetrahedra", "program": "dft", "known_error": "On 20 ferromagnetic metals in our tests, given their measured structures and orders, it had the measured easy direction for 16 and the anisotropy constant within a factor of two for 10, but another order can reverse its sign. r²SCAN has no unique form for spins that can tilt. On 60 random magnets with small cells, in the DFT code but with smearing, older PAW data and coarser k-meshes, the spin–orbit part in its multicollinear form, which we trust less, differed from the projected form's by a median of 21%, and had the other sign for 6. In the projected form, second variation came within 10% of self-consistent runs for 56 of the 58 of those that had both."}, "notes": ["The anisotropy is for 0 K, and includes the dipolar energy. We haven't tested the orbital moments against measurements.", "An element's sites are numbered as they come in the structure.", "The remaining notes are on the crystal's structure and ground state.", "r²SCAN puts the magnetic metals Cr, Fe and Co too low in energy beside many of their compounds, so one that has been made can seem unstable, most of all where that element is among its competing phases.", "r²SCAN can give a metal moments that are too large, or that the real one lacks, and can choose the wrong order."], "values": {"anisotropy_constant_MJ_per_m3": 0.42, "anisotropy_energy_meV_per_magnetic_atom": 0.083, "easy_axis": "c", "hard_axis": "a", "direction_is_clear_of_the_k_point_error": true, "orbital_moments_μB": {"spins along c": {"Co": 0.097, "Rh2": 0.045}, "spins along b": {"Co": 0.09, "Rh2": 0.046}}}, "structure": {"cell": {"a": 2.654, "b": 3.68, "c": 13.13}, "sites": [["Co", "4i", 0, 0, 0.2032], ["Rh", "2a", 0, 0, 0], ["Rh", "4i", 0, 0, 0.3923]], "relaxed_in": "r²SCAN", "starting_structure": "a calculated one from the Alexandria database"}, "ground_state": {"method": "r²SCAN", "program": "dft", "energy_above_hull_meV_per_atom": 62, "magnetic_order": "antiferromagnetic"}, "notes_on_the_results": {"notes": ["In the calculated order, spins are parallel out to 5.31 Å, and opposed in all of the Co–Co pairs at 5.33 Å and in none at 5.81 Å. The real crystal's pattern can be another.", "Spin–orbit coupling is added to the collinear state by second variation. In r²SCAN the spin moments within atomic spheres are Co ±2.15, Rh2 ±0.68 μB. The magnetic atoms are taken to be those of Co.", "The easiest direction is c. Spins along b cost 0.083 meV per magnetic atom more, and along a, the hardest, 0.460. The barrier between the first two is K = 0.42 MJ/m³, to within about 0.07 from the k-points and how they are summed.", "In meV per magnetic atom, the energy along b less that along c is made of +0.177 from spin–orbit coupling in second variation with smearing, +0.020 from removing the smearing and −0.113 from the dipolar fields between the atoms (without a sample's shape). Half the change in each element's spin–orbit energy is Co +0.070, Rh +0.117. That splits what two elements cause together equally between them, and would add up to the first part if second order were exact.", "Orbital moments are means over a site's atoms, projected on orthogonalised (Löwdin) atomic orbitals, in second variation, and positive where parallel to the atom's spin.", "The dipolar part is summed over the spin density of the run without spin–orbit coupling. It leaves out each atom's field on itself, taking an atom to be all the points that lie nearest to it.", "In its projected form, r²SCAN sees the spin density only along the direction that is being tested, so a tilt of the spins away from that direction has no exchange field.", "The finest k-mesh has 7,560 points. The directions' energies are summed on it by tetrahedra, which have no smearing but converge more slowly with the k-mesh. The density, the spin and orbital moments and the elements' shares have a Gaussian smearing of 0.1 eV. The PAW data and the cutoff, of 561 eV, are the defaults of the DFT code."]}, "run_times": {"this_property": ["r²SCAN single point (10 atoms, 280 k-points, spin-polarised): 25 s on 4 vCPUs (Intel Xeon).", "NumPy and SciPy, dipolar sum over the spin density: 4 s on 4 vCPUs (Intel Xeon).", "r²SCAN single point with force-theorem magnetic anisotropy, continued from the converged state, 2 runs (10 atoms, 280 k-points, spin-polarised): 4.2 min (2,240-point k-mesh for the non-self-consistent bands) and 11 min (7,560-point k-mesh for the non-self-consistent bands) on 4 vCPUs (Intel Xeon).", "Together these used 64 vCPU-minutes."]}}